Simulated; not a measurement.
{"formula": "K2LiInAs2", "space_group": "Cmce", "property": "self-trapping of a carrier as a small polaron", "of": {"carrier": "hole"}, "method": {"name": "r²SCAN+rVV10 supercell at one k-point, searched from several distortions in PBEsol, with the carrier's self-interaction avoided by taking its energy from an orbital of the distorted, neutral cell and its forces from a run with a twentieth of it", "program": "VASP 6.6.1, with our DFT code for the permittivities", "known_error": "In 34 cases in oxides and halides, of which only three were free holes, it agreed with measurement on whether a carrier traps itself."}, "notes": ["A starting distortion around a single atom was calculated for As, and for no other element.", "Only a few of the crystal's bonds and sites were distorted, so a trap elsewhere isn't ruled out.", "The remaining notes are on the crystal's structure and ground state.", "The gap in r²SCAN+rVV10 is typically 20 to 30% too narrow, by our tests."], "structure": {"cell": {"a": 12.818, "b": 15.461, "c": 6.367}, "sites": [["K", "8e", 0.25, 0.1766, 0.25], ["K", "8f", 0, 0.1741, 0.7263], ["Li", "8d", 0.3805, 0, 0], ["In", "8d", 0.1319, 0, 0], ["As", "8e", 0.25, 0.3987, 0.25], ["As", "8f", 0, 0.0984, 0.2312]], "relaxed_in": "r²SCAN+rVV10", "starting_structure": "a measured one from the Crystallography Open Database"}, "values": {"trapping_energy_eV": 0.0}, "ground_state": {"method": "r²SCAN+rVV10", "program": "our DFT code", "energy_above_hull_meV_per_atom": 0, "magnetic_order": "none"}, "notes_on_the_results": {"notes": ["The supercell has 48 atoms, and its images lie 11.9 Å apart. In that cell, at one mean-value k-point, away from Γ, VASP relaxed two starting distortions with PBEsol, in which none bound the hole, and then the likeliest of them with r²SCAN+rVV10. In r²SCAN+rVV10, at that k-point, the undistorted cell's highest filled orbital is 80% on As, 13% on K and 6% on In, counting only what lies within spheres about the atoms.", "No self-trapped hole was found. From the likeliest starting structure it spread too far to count as localised in both functionals, even when the forces that it exerts on the atoms were artificially increased. So the trapping energy is given as 0. A large polaron, wider than the cell, isn't ruled out."]}, "run_times": {"this_property": ["Our DFT code, r²SCAN single point (24 atoms, 16 k-points): 22 s on 4 vCPUs (AMD EPYC).", "Our DFT code, r²SCAN single point (24 atoms, 72 k-points): 12 s on 16 vCPUs (AMD EPYC).", "Our DFT code, r²SCAN single point with band energies (24 atoms, 16 k-points, bands at 31 k-points): 12 s on 16 vCPUs (AMD EPYC).", "Our DFT code, r²SCAN single point with band energies, 3 runs (24 atoms, 16 k-points): from 27 s (bands at 9 k-points) to 31 s (bands at 5 k-points) on 4 vCPUs (AMD EPYC), summing to 86 s.", "Our DFT code, r²SCAN DFPT Γ-point phonons, permittivity and Born charges with their ground state (24 atoms, 45 k-points, further k-points of its own for the field's response): 2.9 min on 16 vCPUs (AMD EPYC).", "pydefect, finite-size charge corrections: 2 s on 4 vCPUs (Intel Xeon)."]}}